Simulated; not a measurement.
{"formula": "Cu(OH)Cl", "space_group": "P2_1/c", "property": "altermagnetism and spin splitting", "method": {"name": "r²SCAN+U+rVV10 (U = 3 eV on Cu)", "program": "dft", "known_error": "Its classing of a given order agreed with a second analysis for all 137 antiferromagnets in our tests, so it is as sure as the calculated order and structure."}, "notes": ["These values belong to the calculated collinear order, which may well not be the real one, and another order would have others.", "The remaining notes are on the crystal's structure and ground state.", "In our tests on ten oxides and oxychlorides of divalent Cu, the gap in r²SCAN with a U missed measured ones by 0.4 eV on average, and was from 1.0 too narrow to 0.4 too wide.", "r²SCAN+U+rVV10 can choose the wrong magnetic order, or give one to a crystal that really has none."], "caution": "The crystal's structure or ground state is in some doubt; see the notes after the results.", "values": {"is_altermagnet": false, "largest_spin_moment_within_a_sphere_μB": 0.7, "best_other_order_less_best_altermagnet_meV_per_magnetic_atom": -0.8}, "structure": {"cell": {"a": 6.236, "b": 6.618, "c": 5.53, "beta": 118.31}, "sites": [["Cu", "4e", 0.0261, 0.1142, 0.2788], ["O", "4e", 0.1218, 0.6481, 0.9673], ["H", "4e", 0.2993, 0.66, 0.0664], ["Cl", "4e", 0.3131, 0.0904, 0.1315]], "relaxed_in": "r²SCAN+U+rVV10 (U = 3 eV on Cu)", "starting_structure": "a calculated one from the Materials Project"}, "ground_state": {"method": "r²SCAN+U+rVV10", "program": "dft", "energy_above_hull_meV_per_atom": 0, "magnetic_order": "antiferromagnetic"}, "notes_on_the_results": {"notes": ["In the calculated order, spins are parallel out to 3.02 Å, and opposed in 2/3 of the Cu–Cu pairs at 3.30 Å and in all at 3.33 Å. The real crystal's pattern can be another.", "It isn't an altermagnet, since a translation takes one spin's atoms to the other's, which makes the two spins' bands the same at every k-point. Of the orders that were searched, the best altermagnet lies 0.8 meV per Cu higher. That compares the best order of each sort on the structure and k-points of the search's rougher runs, and so leaves out what each gains by relaxing. The two oppose about the same shares of the near pairs of spins, so a list of orders by those shares may show them as one.", "The remaining notes are on the crystal's structure and ground state.", "Learned potentials relaxed some other structures of this formula and put them higher, and DFT didn't calculate them, so one may still be lower."]}}